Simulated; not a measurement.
{"formula": "CaAuBi2", "space_group": "I4/mmm", "property": "Mössbauer parameters", "of": {"nucleus": "197Au"}, "method": {"name": "r²SCAN+rVV10", "program": "dft", "known_error": "Those of linear gold(I) were 11 to 38% too small, and those of square-planar gold(III) up to 1.9 mm/s off, most of all where the measured one is near zero."}, "notes": ["Spin–orbit coupling is left out, which can move the gradients at and beside Au and Bi. In our tests it moved some heavy elements' by next to nothing, and Bi's in Bi₂Se₃ by over half."], "structure": {"cell": {"a": 4.651, "c": 19.431}, "sites": [["Ca", "4e", 0, 0, 0.1353], ["Au", "4d", 0, 0.5, 0.25], ["Bi", "4c", 0, 0.5, 0], ["Bi", "4e", 0, 0, 0.345]], "relaxed_in": "r²SCAN+rVV10", "starting_structure": "a calculated one from the Alexandria database"}, "values": {"sites": {"Au": {"isomer_shift_mm_per_s": null, "quadrupole_splitting_mm_per_s": -0.24, "Vzz_1e21_V_per_m2": -2.3, "asymmetry": 0, "Vzz_axis": "along c"}}}, "ground_state": {"method": "r²SCAN+rVV10", "program": "dft", "energy_above_hull_meV_per_atom": 100, "magnetic_order": "none"}, "notes_on_the_results": {"notes": ["The parameters are for atoms at rest. Velocities are for the γ ray of 77.3 keV. The splitting has the sign of eQVzz, for the ground level's tabulated quadrupole moment Q of +547 mb (Stone, IAEA, INDC(NDS)-0833, 2021).", "At Au the isomer shift comes out as +2.21 mm/s.", "At Au, a coarser mesh of k-points changes the quadrupole splitting by 0.04 mm/s.", "By Löwdin's projections in the DFT code, Au's d orbitals hold 9.71 electrons, and dxy + dx²−y² − (dxz + dyz)/2 − dz² is +0.03, with z along the axis of Vzz. These counts move charge from anions to cations, so they compare only between sites with like neighbours, and to about 0.03 electron. A positive imbalance makes Vzz more positive, but uneven p orbitals, which aren't counted, often outweigh it.", "The isomer shift is against a source in Pt, from the density at the nucleus by a straight line that is fitted to the measured shifts of 12 sites. It misses those by nearly a fifth of their range, so the shift isn't given as a value.", "The remaining notes are on the crystal's structure and ground state.", "Spin–orbit coupling takes the ground state's density of states at the Fermi level from 0.47 to 0.33 per eV per atom."]}, "run_times": {"this_property": ["r²SCAN+rVV10 single point with electric field gradients (8 atoms, 1,944 k-points): 85 s on 4 vCPUs (Intel Xeon).", "r²SCAN+rVV10 single point with electric field gradients on a coarser k-mesh as a check (8 atoms, 1,125 k-points): 31 s on 4 vCPUs (Intel Xeon).", "r²SCAN+rVV10 single point (8 atoms, 512 k-points): 38 s on 4 vCPUs (AMD EPYC).", "Together these used 10 vCPU-minutes."]}}